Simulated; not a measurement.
{"material": "amorphous Hf₈₀Si₂₀ oxide", "family": "amorphous high-κ oxides", "design": {"base": "Hf", "second": "Si", "second_percent": 20, "third": null, "third_percent": 0, "fourth": null, "fourth_percent": 0, "nitrogen": 0}, "nominal_atomic_percent": {"Hf": 26.67, "O": 66.67, "Si": 6.67}, "method": "One cell of this glass, which learned potentials quenched from the melt and DFT then relaxed. One cell's values scatter about the glass's. Springs kept the hot anions from pairing. So fast a quench leaves more disorder than a real glass has, and the composition may really crystallise or unmix. VASP then calculated the cells in r²SCAN+rVV10 at one k-point, without spin. A cell counts as relaxed if no force is over 0.15 eV/Å. A learned potential proposes how the ions follow a strain or a field, and directions in which it slides are pinned. That can leave one cell's modulus a fifth too high. The moduli are Voigt's averages, an upper bound. Neighbours are counted within 1.32 times the cation's usual distance to its three nearest anions, and their means are over the cations. The mean bond length averages each kind of bond's median. The formation energy is from the elements' crystals and molecules, whose runs had their own cutoff and k-meshes, with no correction. The electrons' responses are plain r²SCAN's. The spectrum is of independent electrons on a finer mesh, with the empty bands raised by HSE06's shift. Tauc's line is fitted where α is 30,000 to 200,000 per cm, and no gap is given where it ends well below the cells' lowest transitions. The index is at 633 nm, from ε∞ in a finite field, with that spectrum's dispersion.", "check_against_measurements": {"summary": "Against measurements on dense films and bulk glasses of oxides and oxynitrides, this method's mean error, and its root-mean-square error in a change, were: density 1% low and 5% (45 cases); Young's modulus 18% low and 21% (29 cases); index 1% high and 3% (34 cases); dielectric constant κ 3% low and 37% (76 cases); Tauc gap 13% low and 23% (31 cases, and 1 with no value). Over amorphous materials of all sorts, they were 1% high and 2% for 50 bond lengths, and 1% high and 13% for 53 coordination numbers. No formation energy or thermal conductivity was compared.", "properties": {"density": {"bar": "met", "least_change_taken_as_resolved": "12%"}, "Young's modulus": {"bar": "missed, with an error in a change of 21% (23% among films), against a bar of 11% and 64% for predicting no change", "least_change_taken_as_resolved": "26%"}, "refractive index": {"bar": "missed, with an error in a change of 4.1% among films, against a bar of 3.5% and 19% for predicting no change", "least_change_taken_as_resolved": "7%"}, "dielectric constant κ": {"bar": "missed, with an error in a change of 37% (45% among films), against a bar of 15% and 90% for predicting no change", "least_change_taken_as_resolved": "57%"}, "Tauc gap": {"bar": "missed, with an error in a change of 23%, against a bar of 9% and 39% for predicting no change", "least_change_taken_as_resolved": "26%"}, "mean bond length": {"bar": "missed, with an error in a change of 2.7% among films, against a bar of 2% and 22% for predicting no change", "least_change_taken_as_resolved": "4%"}, "mean coordination number": {"bar": "missed, with an error in a change of 13% (15% among films), against a bar of 10% and 69% for predicting no change", "least_change_taken_as_resolved": "17%"}}}, "atoms_in_the_cell": {"Hf": 27, "O": 68, "Si": 7}, "density_g_per_cm3": 7.909, "youngs_modulus_gpa": 130.949, "mean_coordination": 5.794, "mean_bond_length_angstrom": 2.041, "formation_energy_ev_per_atom": -3.549, "static_dielectric_constant": 14.277, "refractive_index": 1.967, "tauc_gap_ev": 5.703, "bulk_modulus_gpa": 117.491, "shear_modulus_gpa": 49.819, "electronic_dielectric_constant": 3.77, "hse06_gap_between_levels_at_gamma_ev": 5.467, "failures": [], "structure_from_the_learned_potential": {"cubic_cell_side_angstrom": 10.912, "positions_angstrom": {"Hf": [[9.782, 1.802, 5.886], [3.062, 2.638, 3.242], [6.047, 1.171, 4.97], [9.442, 8.519, 0.993], [5.396, 3.631, 10.371], [3.553, 9.016, 4.742], [7.285, 7.688, 4.549], [1.028, 1.385, 8.393], [10.211, 6.148, 9.257], [7.817, 9.941, 9.228], [6.222, 1.834, 2.054], [1.707, 6.564, 6.431], [9.337, 0.971, 0.318], [0.999, 0.072, 3.053], [10.692, 3.691, 3.004], [4.2, 1.251, 7.605], [6.073, 9.432, 1.72], [10.361, 9.47, 6.229], [8.588, 10.589, 3.532], [2.376, 5.927, 2.87], [5.324, 6.966, 10.049], [2.772, 9.337, 8.647], [8.214, 4.86, 0.568], [3.596, 0.961, 0.229], [5.674, 9.114, 7.12], [0.705, 3.426, 10.868], [7.762, 4.555, 4.271]], "O": [[5.68, 6.031, 8.244], [7.777, 8.726, 2.764], [8.078, 0.976, 5.06], [10.524, 0.36, 7.223], [1.883, 4.721, 5.654], [9.833, 4.435, 10.328], [7.077, 7.404, 6.595], [5.899, 2.327, 6.735], [7.84, 0.841, 9.979], [3.236, 7.444, 9.603], [3.445, 8.475, 6.813], [3.104, 2.439, 5.3], [0.407, 5.666, 3.613], [8.711, 9.143, 5.151], [2.064, 10.269, 4.546], [5.57, 8.653, 5.012], [8.552, 2.529, 7.226], [9.563, 3.446, 4.683], [3.949, 5.098, 10.186], [8.91, 6.73, 0.342], [5.348, 7.87, 0.87], [2.771, 2.831, 7.76], [2.456, 0.244, 7.546], [1.409, 4.223, 1.755], [6.745, 3.561, 8.899], [10.25, 7.82, 2.7], [0.119, 6.082, 7.505], [0.919, 8.695, 7.735], [4.538, 10.288, 8.529], [10.346, 2.572, 1.344], [8.801, 4.602, 2.463], [6.402, 5.476, 10.883], [6.718, 2.924, 3.837], [4.69, 1.554, 3.493], [6.49, 10.803, 3.41], [4.776, 10.872, 5.99], [10.882, 7.909, 10.121], [0.635, 2.617, 6.666], [4.035, 9.232, 2.653], [2.831, 5.762, 7.807], [0.218, 7.777, 5.249], [7.233, 4.675, 6.521], [1.107, 10.36, 9.463], [5.454, 0.276, 0.929], [1.305, 5.285, 9.935], [6.31, 8.47, 9.052], [9.457, 9.074, 8.123], [4.638, 1.868, 9.511], [10.043, 10.503, 1.985], [2.075, 2.077, 10.22], [8.127, 1.113, 1.99], [4.442, 2.681, 1.107], [2.74, 7.228, 1.446], [10.533, 1.929, 9.787], [9.767, 10.024, 10.314], [2.72, 7.182, 4.47], [10.4, 0.071, 4.612], [2.432, 1.095, 1.917], [6.989, 3.163, 0.711], [7.093, 10.389, 7.401], [6.534, 6.01, 3.855], [3.64, 4.526, 3.18], [8.37, 6.076, 8.515], [8.982, 6.367, 4.622], [3.257, 9.76, 0.078], [7.635, 9.324, 0.365], [1.489, 9.419, 1.939], [0.976, 2.22, 3.673]], "Si": [[2.745, 5.849, 9.389], [7.1, 6.071, 7.532], [2.915, 8.861, 1.452], [7.127, 3.211, 7.411], [10.818, 9.249, 9.143], [10.376, 6.955, 4.031], [2.125, 3.258, 6.296]]}}, "structure_relaxed_by_dft": {"cubic_cell_side_angstrom": 10.862, "positions_angstrom": {"Hf": [[9.75, 1.789, 5.842], [3.038, 2.642, 3.208], [6.002, 1.148, 4.944], [9.416, 8.492, 0.98], [5.376, 3.624, 10.333], [3.548, 9.02, 4.714], [7.265, 7.642, 4.521], [1.023, 1.402, 8.351], [10.173, 6.122, 9.219], [7.767, 9.905, 9.165], [6.181, 1.833, 2.051], [1.76, 6.584, 6.417], [9.27, 0.987, 0.305], [0.978, 0.072, 3.021], [10.646, 3.683, 3.006], [4.183, 1.254, 7.562], [6.042, 9.393, 1.707], [10.347, 9.429, 6.178], [8.542, 10.535, 3.511], [2.404, 5.89, 2.882], [5.289, 6.933, 10.012], [2.761, 9.309, 8.628], [8.177, 4.836, 0.567], [3.583, 0.955, 0.212], [5.636, 9.04, 7.074], [0.706, 3.409, 10.837], [7.72, 4.524, 4.263]], "O": [[5.633, 5.982, 8.212], [7.734, 8.682, 2.745], [8.032, 0.972, 5.033], [10.481, 0.359, 7.188], [1.885, 4.732, 5.603], [9.787, 4.406, 10.29], [7.028, 7.351, 6.56], [5.885, 2.289, 6.717], [7.777, 0.855, 9.908], [3.207, 7.409, 9.547], [3.428, 8.409, 6.785], [3.102, 2.435, 5.279], [0.415, 5.644, 3.566], [8.689, 9.085, 5.128], [1.991, 10.201, 4.55], [5.558, 8.616, 4.967], [8.54, 2.503, 7.207], [9.512, 3.435, 4.666], [3.923, 5.079, 10.174], [8.867, 6.706, 0.341], [5.3, 7.826, 0.883], [2.758, 2.829, 7.731], [2.444, 0.243, 7.526], [1.466, 4.152, 1.783], [6.734, 3.564, 8.872], [10.187, 7.802, 2.706], [0.154, 6.072, 7.487], [0.932, 8.66, 7.694], [4.53, 10.25, 8.494], [10.296, 2.556, 1.353], [8.765, 4.579, 2.459], [6.365, 5.455, 10.849], [6.685, 2.889, 3.826], [4.645, 1.531, 3.469], [6.445, 10.748, 3.387], [4.697, 10.788, 5.933], [10.84, 7.888, 10.086], [0.629, 2.635, 6.634], [3.994, 9.214, 2.636], [2.826, 5.682, 7.782], [0.238, 7.725, 5.233], [7.197, 4.632, 6.484], [1.092, 10.331, 9.426], [5.428, 0.276, 0.909], [1.288, 5.264, 9.923], [6.273, 8.426, 9.006], [9.413, 9.023, 8.065], [4.621, 1.874, 9.462], [9.997, 10.472, 1.963], [2.063, 2.073, 10.169], [8.079, 1.103, 1.987], [4.411, 2.671, 1.106], [2.729, 7.175, 1.431], [10.48, 1.933, 9.744], [9.705, 10.0, 10.245], [2.728, 7.171, 4.452], [10.341, 0.08, 4.578], [2.413, 1.079, 1.895], [6.973, 3.138, 0.705], [7.039, 10.34, 7.332], [6.506, 5.977, 3.805], [3.686, 4.509, 3.197], [8.33, 6.037, 8.48], [8.948, 6.32, 4.629], [3.24, 9.707, 0.057], [7.601, 9.294, 0.355], [1.455, 9.365, 1.897], [0.963, 2.197, 3.684]], "Si": [[2.725, 5.813, 9.359], [7.057, 6.019, 7.5], [2.89, 8.807, 1.43], [7.113, 3.174, 7.393], [10.764, 9.217, 9.09], [10.333, 6.917, 4.022], [2.121, 3.274, 6.264]]}}, "run_times": ["melt and quench on the learned potential PET-MAD-S 1.6, 4 runs (99 to 102 atoms): 4,720 to 8,307 s each on 4 vCPUs (AMD EPYC, Intel Xeon).", "r²SCAN+rVV10 relaxation in VASP, 6 runs (99 to 102 atoms): 295 to 596 s each on 16 vCPUs (AMD EPYC).", "r²SCAN response to a field in VASP, 4 runs (99 to 102 atoms): 1,277 to 1,875 s each on 16 vCPUs (AMD EPYC).", "r²SCAN+rVV10 force constants in VASP, 4 runs (99 to 102 atoms): 483 to 808 s each on 16 vCPUs (AMD EPYC, Intel Xeon).", "r²SCAN+rVV10 elastic constants in VASP, 5 runs (99 to 102 atoms): 859 to 2,600 s each on 16 vCPUs (AMD EPYC, Intel Xeon).", "HSE06 levels in VASP, 4 runs (99 to 102 atoms): 155 to 281 s each on 16 vCPUs (AMD EPYC, Intel Xeon).", "r²SCAN optical spectrum in VASP, 4 runs (99 to 102 atoms): 449 to 771 s each on 16 vCPUs (AMD EPYC, Intel Xeon).", "melt and quench on the learned potential PET-MAD-S 1.6 (with VASP's single points, to correct its pressure), 2 runs (102 atoms): 6,279 to 7,161 s each on 4 vCPUs (AMD EPYC).", "r²SCAN+rVV10 elastic constants in VASP, with no result: 1,302 s on 16 vCPUs (AMD EPYC)."]}